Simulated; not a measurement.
{"what": "The passage of one Ni atom through monolayer 1H-MoTe₂ with two Te vacancies, one in each face and as close as they can be.", "series": ["Metals through monolayer 1H-MoTe₂ with two Te vacancies, one in each face and as close as they can be (the metal changes)", "Ni through openings in monolayer 1H-MoTe₂ (the opening changes)", "Ni through sheets with two chalcogen vacancies, one in each face and as close as they can be (the sheet changes)"], "method": "Plane-wave PAW DFT in our DFT code, with a smooth cutoff about 480 eV, Gaussian smearing of 0.01 eV, a dipole correction and a search for lower electronic states at each minimum and top. Structures, and every value that names no other method, are from r²SCAN+rVV10 on Γ alone, at its own lattice constant. The values of HSE06+rVV10, rev-vdW-DF2, RPBE are single points at those structures, and not their own minima or saddles. HSE06's rVV10 has our DFT code's own fitted damping. RPBE has no dispersion. Each value under energies includes the change that r²SCAN+rVV10 gave on a Γ-centred 3×3 k-mesh. The periodic cell is neutral, with one guest, and the sheet free-standing, with no substrate, metal film or field. Energies are static, with no zero-point or thermal terms, and with collinear spin and no spin–orbit coupling.", "search": "The learned potential PET-MAD-S 1.6 proposed the structures: it dropped the atom on up to ten spots of each face (or of one, where they're alike) and put it at 16 random places in the sheet, all within 2.6 Å of the defect's middle, and relaxed 1 way through, of which 1 had its minima relaxed in DFT. The minima and tops given here were then relaxed in r²SCAN+rVV10, with every atom free and the cell fixed, the tops by a climbing elastic band. The atom was also dropped into the widest channel, and straight over the potential's best landing, in r²SCAN+rVV10 itself. The path is the lowest over all those hops, which may be joined through copies by symmetry. Hops that looked far lower than the highest weren't climbed. No path was tried on which the atom stays behind in place of one of the sheet's, so a lower route may exist. The landings and the path were chosen on the coarser k-mesh. In choosing the deepest minimum, one more within 0.15 eV of the lowest was also compared on the finer one.", "lab_check": "The barriers are unchecked, as we found no measured one for a metal's passage through a known opening. Against related measurements, mostly on supported sheets or bulk crystals, r²SCAN+rVV10 missed two of our marks. Taking a top under the free atom's energy plus 0.3 eV as passable, it gave 4 of 5 reported outcomes (3 of them inferred with DFT's help), but not the only one that was blocked, Au at bilayer silica. For K on graphene it gave a binding 46% (0.46 eV) stronger, and a height just over 7% lower, than those on graphite, against marks of 25% and 7%. It met our marks on 6 bond lengths in graphene's holes (1.2% off on average; 4 are EXAFS fits of N-doped carbon powders) and on adatoms' sites and magnetism (5 of 6 right, but not Co's site).", "known_errors": "The search can miss a lower path or minimum. A second one, with other random starts and twice the effort, moved 5 of 58 random cases' barriers by over 0.1 eV: one down by 0.4 eV (53%), and four up by 8 to 14%. Another learned potential led DFT to a barrier over 0.1 eV lower in 2 of 27 (by 4 to 5%), and to such a deeper minimum in 1 of 28 (by 7% of its binding). Cells about twice as large moved 10 barriers by 0.05 eV on average (1.5% of their mean, but 45% of the smallest), and their binding energies by up to 7%, though the cases that depend most on the k-mesh weren't among them. In 4 cases VASP, on the same structures, differed by up to 0.02 eV in the barrier (at most 8%) and up to 0.13 eV in the binding energy (29% of that one).", "definitions": "A minimum counts if the guest has pulled none of the sheet's atoms from its place and lies within 3.4 Å of the defect's axis, or else only where no other was found. A landing is the lowest such one that an atom dropped from that side relaxed into, which can lie within the sheet, or at which the proposed paths stopped at over 2.3 Å from the middle on that side, if the way from there has the same top. A barrier is the path's top over that landing, so it leaves out the energy to get away again afterwards. The binding energy is the free atom's and the empty sheet's, less that of the deepest minimum that counts, which needn't lie on the path. A height is over the sheet's middle plane, as that lies about the atom. The solid metal is fcc Ni.", "empty_sheet": {"cell": "Mo21Te40", "unstrained_lattice_constant_A": 3.54, "faces_are_alike": true, "widest_straight_channel_radius_to_the_nuclei_A": 1.87, "cell_moment_muB": {"r²SCAN+rVV10": 0.0, "HSE06+rVV10": 0.0, "rev-vdW-DF2": 0.0, "RPBE": 0.0}, "highest_filled_and_lowest_empty_level_from_the_upper_vacuum_eV": {"r²SCAN+rVV10": [-5.1, -4.03], "HSE06+rVV10": [-5.35, -3.89]}, "about": "This is the lowest form that was found from starts near the plain cut. One whose atoms have hopped to other sites could be lower.", "largest_move_as_the_opening_relaxed_A": 0.45}, "free_atom_moment_muB": {"r²SCAN+rVV10": 2.0, "HSE06+rVV10": 2.0, "rev-vdW-DF2": 2.0, "RPBE": 2.0}, "energies": {"barrier_from_above_eV": {"r²SCAN+rVV10": 0.61, "HSE06+rVV10": 0.47, "rev-vdW-DF2": 0.78, "RPBE": 0.78}, "binding_energy_eV": {"r²SCAN+rVV10": 3.82, "HSE06+rVV10": 3.08, "rev-vdW-DF2": 4.08, "RPBE": 3.32}, "top_over_the_free_atom_eV": {"r²SCAN+rVV10": -3.21, "HSE06+rVV10": -2.6, "rev-vdW-DF2": -3.3, "RPBE": -2.54}, "deepest_minimum_over_the_solid_metal_eV": {"r²SCAN+rVV10": 1.02}, "top_over_the_solid_metal_eV": {"r²SCAN+rVV10": 1.64}}, "agreement": {"barrier_from_above": "The 4 functionals span 0.31 eV (51% of r²SCAN+rVV10's value), and agree on the sign.", "binding_energy": "The 4 functionals span 1.00 eV (26% of r²SCAN+rVV10's value), and agree on the sign.", "top_over_the_free_atom": "The 4 functionals span 0.76 eV (24% of r²SCAN+rVV10's value), and agree on the sign."}, "rates": {"about": "log₁₀ of the passages a second of an atom at the upper landing, by Arrhenius's law with an assumed, and not calculated, attempt frequency of 10¹³ per second. It leaves out getting away on the far side, and the atom's leaving by easier ways.", "at_100_C": {"r²SCAN+rVV10": 4.8, "HSE06+rVV10": 6.7, "rev-vdW-DF2": 2.5, "RPBE": 2.5, "spread_in_decades": 4.2}, "at_400_C": {"r²SCAN+rVV10": 8.4, "HSE06+rVV10": 9.5, "rev-vdW-DF2": 7.2, "RPBE": 7.2, "spread_in_decades": 2.3}}, "landing_from_above": {"height_A": 1.8, "nearest_neighbours_A": {"Mo": [2.47, 2.47, 2.47]}, "guest_hirshfeld_moment_muB": 0.0, "guest_bader_charge_e": -0.09, "largest_move_of_a_sheet_atom_A": 0.1, "cell_moment_muB": {"r²SCAN+rVV10": 0.0, "HSE06+rVV10": 0.0, "rev-vdW-DF2": 0.0, "RPBE": 0.0}, "highest_filled_and_lowest_empty_level_from_the_upper_vacuum_eV": {"r²SCAN+rVV10": [-5.01, -3.96], "HSE06+rVV10": [-5.23, -3.8]}}, "top_of_the_path": {"height_A": 1.17, "nearest_neighbours_A": {"Mo": [2.36, 2.37, 2.41]}, "guest_hirshfeld_moment_muB": 0.47, "guest_bader_charge_e": -0.35, "sheet_bonds_opened": ["Mo–Mo from 2.76 to 3.75 Å", "Mo–Mo from 2.76 to 3.76 Å"], "largest_move_of_a_sheet_atom_A": 0.69, "cell_moment_muB": {"r²SCAN+rVV10": 0.0, "HSE06+rVV10": 0.0, "rev-vdW-DF2": 2.0, "RPBE": 2.0}, "highest_filled_and_lowest_empty_level_from_the_upper_vacuum_eV": {"r²SCAN+rVV10": [-4.89, -4.44], "HSE06+rVV10": [-5.23, -4.17]}, "energy_of_bending_the_sheet_alone_eV": 1.59}, "path": {"about": "From above to below, in r²SCAN+rVV10, without the finer mesh. Energies count from the landing from above, and the images' include the smearing's entropy.", "steps": [{"minimum_eV": 0.0, "height_A": 1.8, "nearest_neighbours_A": {"Mo": [2.47, 2.47, 2.47]}}, {"hop": "climbed", "top_eV": 0.61, "images_height_A": [1.8, 1.56, 1.17, 0.71, 0.27, 0.0], "images_eV": [0.0, 0.24, 0.61, 0.54, 0.21, 0.07], "images_cell_moment_muB": [0.0, 0.0, 0.0, 0.0, 0.0, 0.0]}, {"minimum_eV": 0.07, "height_A": 0.0, "nearest_neighbours_A": {"Mo": [2.25, 2.25, 2.25]}}, {"hop": "climbed", "top_eV": 0.61, "images_height_A": [0.0, -0.25, -0.7, -1.18, -1.8], "images_eV": [0.07, 0.18, 0.54, 0.61, 0.0], "images_cell_moment_muB": [0.0, 0.0, 0.0, 0.0, 0.0]}, {"minimum_eV": 0.0, "height_A": -1.8, "nearest_neighbours_A": {"Mo": [2.47, 2.47, 2.47]}}], "crosses_this_far_from_the_axis_A": 0.0}, "structures": {"about": "Cartesian positions in Å, from r²SCAN+rVV10, of the guest and of 24 of the sheet's atoms about its way.", "cell": [[15.928, 3.065, 0.0], [-10.619, 12.261, 0.0], [0.0, 0.0, 18.0]], "empty": ["Mo -1.38 0.81 0.00", "Mo -3.51 4.02 0.00", "Te -1.70 2.90 1.77", "Te -1.70 2.90 -1.77", "Mo 3.48 -2.01 0.00", "Mo 1.39 0.79 0.00", "Te 3.36 0.02 1.77", "Te 3.36 0.02 -1.77", "Mo 0.00 4.02 0.00", "Te 1.70 2.88 1.77", "Te 1.70 2.88 -1.77", "Mo 5.24 1.03 0.00", "Mo 3.51 4.01 0.00", "Mo -1.73 -5.05 0.00", "Mo -3.48 -2.01 0.00", "Te -1.66 -2.92 1.77", "Te -1.66 -2.92 -1.77", "Mo -5.23 1.04 0.00", "Te -3.35 0.03 1.77", "Te -3.35 0.03 -1.77", "Mo 1.72 -5.05 0.00", "Mo -0.01 -1.60 0.00", "Te 1.65 -2.91 1.77", "Te 1.65 -2.91 -1.77"], "landing_from_above": ["Ni 0.00 0.00 1.79", "Mo -1.46 0.85 -0.01", "Mo -3.51 4.03 0.00", "Te -1.70 2.92 1.77", "Te -1.70 2.94 -1.79", "Mo 3.49 -2.02 0.01", "Mo 1.47 0.84 -0.01", "Te 3.38 0.01 1.77", "Te 3.39 0.01 -1.79", "Mo 0.00 4.03 0.01", "Te 1.71 2.91 1.77", "Te 1.71 2.92 -1.79", "Mo 5.25 1.02 0.00", "Mo 3.51 4.02 0.00", "Mo -1.74 -5.05 0.00", "Mo -3.49 -2.01 0.01", "Te -1.68 -2.94 1.77", "Te -1.69 -2.94 -1.79", "Mo -5.24 1.03 0.00", "Te -3.37 0.02 1.77", "Te -3.38 0.02 -1.79", "Mo 1.73 -5.05 0.00", "Mo -0.01 -1.69 -0.01", "Te 1.66 -2.93 1.77", "Te 1.68 -2.94 -1.79"], "top_of_the_path": ["Ni -0.17 0.09 1.18", "Mo -1.98 1.15 -0.02", "Mo -3.46 4.13 -0.01", "Te -1.78 3.05 1.87", "Te -1.76 3.07 -1.89", "Mo 3.49 -2.01 0.01", "Mo 1.76 0.83 0.04", "Te 3.51 -0.03 1.85", "Te 3.48 -0.04 -1.84", "Mo -0.05 3.96 0.01", "Te 1.71 2.91 1.80", "Te 1.70 2.89 -1.77", "Mo 5.28 0.95 -0.01", "Mo 3.46 4.05 0.00", "Mo -1.78 -5.03 0.00", "Mo -3.45 -1.94 0.01", "Te -1.67 -2.95 1.80", "Te -1.66 -2.93 -1.77", "Mo -5.31 0.94 -0.01", "Te -3.53 0.03 1.86", "Te -3.53 0.00 -1.89", "Mo 1.81 -5.05 -0.01", "Mo 0.15 -1.95 0.04", "Te 1.77 -3.03 1.85", "Te 1.77 -3.00 -1.84"]}, "run_times": ["relaxation with r²SCAN+rVV10 in our DFT code (3 atoms): 9 s on 8 vCPUs (AMD EPYC).", "starting structures, relaxed by the learned potential PET-MAD-S 1.6 (61 atoms): 36 s on 4 vCPUs (AMD EPYC).", "r²SCAN+rVV10 relaxations in our DFT code, with searches for lower electronic states, 19 runs (61 to 62 atoms): 117 to 662 s each on 16 vCPUs (AMD EPYC, Intel Xeon).", "a search for resting places and paths, by the learned potential PET-MAD-S 1.6 (62 atoms): 217 s on 8 vCPUs (AMD EPYC).", "r²SCAN+rVV10 climbing elastic band in our DFT code, with a search for lower electronic states at its top, 4 runs (62 atoms): 659 to 3,991 s each on 16 vCPUs (AMD EPYC, Intel Xeon).", "single points in our DFT code, with searches for lower electronic states, by r²SCAN+rVV10, rev-vdW-DF2, RPBE, 5 runs (1 to 62 atoms): 107 to 1,576 s each on 16 vCPUs (AMD EPYC, Intel Xeon 6975P-C).", "HSE06+rVV10 single point in our DFT code, started from r²SCAN+rVV10's, with searches for lower electronic states, 4 runs (1 to 62 atoms): 30 to 110 s each on one H200.", "single points in our DFT code, with searches for lower electronic states, by r²SCAN+rVV10 (61 atoms): 576 s on 16 vCPUs (AMD EPYC).", "r²SCAN+rVV10 relaxation of the solid metal in our DFT code (1 atoms): 8 s on 8 vCPUs (AMD EPYC)."]}